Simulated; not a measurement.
{"formula": "LaYZn2Ge2", "space_group": "P6_3/mmc", "property": "Bader charges", "method": {"name": "r²SCAN, with Bader's analysis of the density", "program": "our DFT code", "known_error": "In our tests on over 100 crystals, our DFT code's and VASP's mean charges of an element differed by 0.01 e in the median, and by about 0.3 e at most, in perchlorates, where our DFT code's match a calculation with all the electrons."}, "notes": ["A Bader charge is not an oxidation state: in a salt it's usually smaller, and in an alloy it also counts how the atoms share the space.", "Our own script averages the atoms' charges, and gives any maximum of the density on a bond between two like atoms of a non-metal or metalloid to those atoms.", "Electrons between the atoms, as in an electride, count as an atom's unless the density has a maximum there."], "values": {"mean_charges_e": {"La": 1.52, "Y": 1.64, "Zn": -0.37, "Ge": -1.21}, "mean_basin_volumes_Å3": {"La": 23.3, "Y": 16.0, "Zn": 18.3, "Ge": 26.7}}, "structure": {"cell": {"a": 4.26, "c": 16.469}, "sites": [["La", "2a", 0, 0, 0], ["Y", "2b", 0, 0, 0.25], ["Zn", "4f", "1/3", "2/3", 0.1542], ["Ge", "4f", "1/3", "2/3", 0.6203]], "relaxed_in": "r²SCAN", "starting_structure": "a calculated one from the Open Quantum Materials Database"}, "ground_state": {"method": "r²SCAN", "program": "our DFT code", "energy_above_hull_meV_per_atom": 0, "magnetic_order": "none"}, "run_times": {"this_property": ["Our DFT code, r²SCAN single point with Bader charges (12 atoms, 432 k-points): 31 s on 4 vCPUs (AMD EPYC)."]}}